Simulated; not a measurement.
{"fragment": "C2H2", "formula": "C2H2", "covered_by": "CHC*, 3 in the cell, or 3.0 a nm²", "face": "Rh(111)", "about": "Part of a network of reactions for the thermal atomic layer deposition of Rh on itself. The slab was cut from the crystal at rev-vdW-DF2's lattice (a = 3.811 Å), and is 6.6 Å thick, with its lowest 50% of atoms held. In rev-vdW-DF2's tests of this slab with Cl, CO and an adatom, a finer k-mesh than the energies' moved an energy of adsorption by up to 0.01 eV (0.6%), a wider cell (where the site was the same) by 0.04 eV (2.1%), and more held layers by 0.06 eV (3.0%), where the percentages are of those energies' mean size. The clean slab has no moment in rev-vdW-DF2, but r²SCAN+rVV10 has a magnetic state that is 3 meV an atom lower, which isn't used.", "method": "Plane-wave PAW DFT in our DFT code. rev-vdW-DF2 made the structures and vibrations, from starts that learned potentials proposed, and r²SCAN+rVV10, optB88-vdW and RPBE are single points on those structures. optB88-vdW is close kin to rev-vdW-DF2, so their agreement shows little. RPBE has no dispersion, so it binds large fragments too weakly, to the slab and to each other. A star marks what is adsorbed. Energies are electronic, with no zero-point energy unless they say so. PET-MAD ran with D3 dispersion. The slab is Rh64, with its lowest 32 atoms held, in a cell of 1.01 nm² by 22.5 Å, with a dipole correction. Its k-mesh is 2×2 shifted for structures and 3×3 shifted for energies, which are extrapolated from a Gaussian smearing of 0.2 eV. Each energy had a search for lower electronic states. rev-vdW-DF2's also tested for a magnet, and the other methods have spin only where it found one. In a bond or a structure the slab's atoms are marked (s) and the layer's (l), and z is from the slab's highest atom under the layer alone. Atoms count as bonded within 1.22 times the sum of their covalent radii plus 0.1 Å, and hollows of different stacking aren't told apart. Wavenumbers are with the slab held still, so by the reduced mass the stretch of a bond to one of its atoms is too low, by up to about half where that atom is much the lighter. The layer is held still too, so the stretch of a heavy atom's bond to one of its light atoms can be several times too low. The layer's copies are spectators, and whatever the equation names is added to them. Every structure has that same count, which stay whole on the slab but are arranged anew, and its energy is taken against the layer alone, as its own search arranged it, which needn't be the lowest way. What is added can squeeze the spectators into the rest of a small cell, which can cost more than on a wide face at this coverage. Only a metal atom that is added, bare or in a complex, may bond to spectators, and not if one of its ligands is their like. Any other bond to one counts as another species, and so as another step. Whether such a layer would form, or last at a process's temperature, isn't tested here.", "the_layer_alone_in_rev-vdW-DF2": {"copies_by_their_bonds": {"C to 3 Rh (×2)": 3}}, "known_errors": ["Against 9 binding energies of H, O and small molecules on Ru, Rh and Ir, derived from measurements, the mean absolute error was 0.33 eV (29% of the mean size) in rev-vdW-DF2, 0.49 (43%) in r²SCAN+rVV10, 0.33 (29%) in optB88-vdW and 0.29 (25%) in RPBE. In rev-vdW-DF2, all of them were too strong. RPBE's error is mostly that of NH₃ and two alkanes, which it binds too weakly or not at all. In rev-vdW-DF2, 7 differences between them of over 0.2 eV (0.61 on average) were 25% off, and 100% had the right sign. So rev-vdW-DF2 missed our pass mark (0.2 eV and 25%, with differences under 50% off and 85% right in sign). Trends between faces are barely tested. No measured case had a halogen, a precursor or a large ligand, or was on Mo or a compound.", "That check is of clean faces. Among spectators only two values were checked, water's binding among O on Ru and CO's barrier to burning among O on Rh (with 0.44 of a layer, against the measured 0.5), and the mean absolute error was 0.18 eV (20% of the mean size) in rev-vdW-DF2, 0.33 (37%) in r²SCAN+rVV10, 0.18 (21%) in optB88-vdW and 0.27 (30%) in RPBE. These are too few for a pass.", "A lower arrangement may exist. A fragment that is no step's reactant has seldom had such a start.", "Of 161 random states and tops on covered faces, a search twice as long from another seed found one lower by over 0.1 eV for 29 (18%), by 1.12 eV at most, and only a higher one for 25. It found one for 1 of the 2 that had none.", "In 14 random cases with no spin in the narrower cells, VASP's r²SCAN+rVV10 gave the saddles' heights over their two ends within 0.008 eV of this program's on average (1.0% of their mean size), and 0.04 eV at worst."], "search": "The learned potential PET-MAD relaxed 56 starts, and then 32 changes to the lowest. Another learned potential relaxed the lowest again. DFT relaxed 4 of the proposed structures.", "reaction": "C2H2(g) → C2H2*", "its_energy_eV": {"covered": {"rev-vdW-DF2": -2.66, "r²SCAN+rVV10": -2.95, "optB88-vdW": -2.54, "RPBE": -1.88, "range": "1.07 eV, 43% of their mean size (0.41 eV without RPBE)", "signs": "agree"}, "clean": {"rev-vdW-DF2": -2.86, "r²SCAN+rVV10": -3.15, "optB88-vdW": -2.71, "RPBE": -2.1}}, "rise_from_the_clean_face_eV": {"rev-vdW-DF2": 0.2, "r²SCAN+rVV10": 0.2, "optB88-vdW": 0.18, "RPBE": 0.22, "range": "0.04 eV, 20% of their mean size (0.02 eV without RPBE)", "signs": "agree"}, "in_rev-vdW-DF2": {"bonded": "C to 2 Rh (×2)", "bonded_on_the_clean_face": "C to 2 Rh (×2)", "bonds_to_the_slab_Å": {"C1–Rh(s)": [2.0, 2.17], "C3–Rh(s)": [2.01, 2.13]}, "own_bonds_Å": {"C1–H2": 1.1, "C1–C3": 1.39, "C3–H4": 1.1}, "bader_charge_e": -0.3, "bader_charges_e": {"C1": -0.22, "H2": 0.07, "C3": -0.21, "H4": 0.06}, "work_function_eV": {"the_layer_alone": 4.79, "with_it": 4.5}, "wavenumbers_cm-1": "209 274 307 508 564 691 789 923 1083 1234 3000 3020", "to_the_nearest_spectators_Å": ["H4–H(l) 2.60", "C3–C(l) 4.27", "C3–C(l) 4.49"], "structure_Å": "C1 0.00 0.00 1.55; H2 -0.07 -0.71 2.38; C3 0.69 1.21 1.56; H4 1.23 1.63 2.42; Rh(s) -1.21 -0.04 -0.05; Rh(s) 1.50 0.04 -0.02; Rh(s) 0.18 2.33 -0.03; H(l) 2.89 3.63 2.44; C(l) -2.66 3.86 1.45; C(l) 4.22 -1.52 1.13"}, "run_times": ["a search for a fragment's layers with the learned potential PET-MAD (97 atoms): 1,938 s on 16 vCPUs (AMD EPYC).", "anneals by molecular dynamics, and relaxations with a learned potential, and not DFT (73 atoms): 109 s on one shared H100.", "relaxations with a learned potential, and not DFT, 2 runs (73 to 77 atoms): 1 to 2 s each on one shared H100.", "rev-vdW-DF2 relaxation of a slab in our DFT code, 8 runs (73 to 77 atoms): 52 to 232 s each on 16 vCPUs (AMD EPYC, Intel Xeon).", "rev-vdW-DF2 single point on a slab in our DFT code, with a search for lower electronic states, 4 runs (73 to 77 atoms): 65 to 355 s each on 16 vCPUs (AMD EPYC, Intel Xeon).", "a search for a fragment's poses with the learned potential PET-MAD (68 atoms): 91 s on 16 vCPUs (AMD EPYC).", "a search for a fragment's poses among spectators with the learned potential PET-MAD (77 atoms): 145 s on 16 vCPUs (AMD EPYC).", "r²SCAN+rVV10 single point on a slab in our DFT code, with a search for lower electronic states, 2 runs (73 to 77 atoms): 150 to 172 s each on 16 vCPUs (AMD EPYC).", "optB88-vdW single point on a slab in our DFT code, with a search for lower electronic states, 2 runs (73 to 77 atoms): 110 to 165 s each on 16 vCPUs (Intel Xeon).", "RPBE single point on a slab in our DFT code, with a search for lower electronic states, 2 runs (73 to 77 atoms): 64 to 113 s each on 16 vCPUs (AMD EPYC, Intel Xeon).", "rev-vdW-DF2 force constants of an adsorbate by finite differences in our DFT code (77 atoms): 259 s on 16 vCPUs (AMD EPYC)."]}